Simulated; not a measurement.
{"series": "one dangling bond's passivants (at H217, a dangling bond on O, backed by one Al and one H) in a stack of amorphous Al₂O₃ on monolayer WSe₂, by the passivant", "what_changes": "the passivant", "about": "These values are gathered from the members' own records, and the series may have further members that aren't given here. A pair of members is compared in the methods that have both. The methods disagree on it if two put it in opposite orders, each by more than any stated margin, and it's otherwise too close to tell if one is within that margin. Signs are counted likewise. A percentage is null where the mean size is within the margin. Agreement between methods doesn't show that they're right.", "quantities": [{"quantity": "the energy that passivation takes up, in eV, with atoms exchanged with their elements and the Fermi level at mid-gap in monolayer WSe₂", "methods_and_checks": ["Plane-wave PAW DFT, with waves that fade out about a cutoff of 510 eV and end at 561, the one k-point (¼, ¼, ¼) and 0.01 eV of Gaussian smearing. The meta-GGA r²SCAN and the screened hybrid HSE06 each relaxed all the atoms, at a fixed lattice. In this stack r²SCAN has rVV10 and HSE06 has D3(BJ), and the others have no dispersion. In the model that corrects for periodic images, the sheet has its bulk crystal's permittivities over one layer's spacing, and a further 0.6 Å of vacuum, with smoothed edges, parts it from the insulator on each side. That width was fitted to the far atoms' potentials in 58 charged states of such stacks with glasses, and in five with h-BN. The learned potential PET-MAD proposed the forms. Each defect is in its lowest held charge, and a group such as OH is whole unless a note says otherwise. A layer's band edges are calculated apart, in the same functional on a k-mesh, and lined up by the potential at its inner atoms. They are the bulk material's, and lack a thin layer's confinement, though a monolayer's are those of the lone sheet. A crystal's have r²SCAN's shift from spin–orbit coupling, which nothing else has, and a glass's lie in the tails of its bands. Against 10 measured activation energies of H₂'s reaction with dangling bonds and of the H's loss, with zero-point terms, HSE06 was 0.35 eV off on average (16% of their size). That missed our marks, but beat predicting no change between like cases. The others' mean misses were: HISS 0.36 eV (17%), r²SCAN 0.39 eV (18%). At the Si and Ge of a channel, its barriers counted from H₂ in the gas were on average 0.33 eV too low (21%), and its energies to free an H atom 0.48 eV too high (18%). Some of the measured barriers count from H₂ dissolved in the oxide, which could move that first error by 0.1 eV (6%) either way. Those are all in Si, SiGe, SiC or SiO₂, and no other material's, passivant's or step's energy was checked. r²SCAN's anharmonic X–H stretches were on average 2.6% from 12 measured ones, some of them on free surfaces. That failed our check, as it did no better between like cases than predicting no change. Against 10 measured levels of dangling bonds at Si and SiC under SiO₂, HSE06 was 0.58 eV off on average (28% of the gap). That failed our check, as it did no better between like cases than predicting no change. On Si its +1/0 levels were on average 0.31 eV too low (28%), and its 0/−1 levels 0.13 eV too high (12%). On SiC those of a C adatom over a second-layer C, which may not be the measured centre, were 2.01 eV too high (62%). Against 46 measured levels of main-group defects in bulk crystals, placed in the middle of such stacks' channels, HSE06 gave a value for 43, and was 0.13 eV off on average (7% of the gap). That missed our marks, but beat predicting no change between like cases. Against 24 measured levels of transition metals placed likewise, HSE06 was 0.18 eV off on average (13% of the gap). That passed our check. Against 9 measured levels in insulators, which are less surely assigned, HSE06 gave a value for 7, and was 0.54 eV off on average (8% of the insulator's calculated gap), mostly too low. That missed our marks, but beat predicting no change between like cases. Against 36 measured valence offsets at insulators, HSE06 was 0.73 eV off on average (36% of their size), mostly too low. That missed our marks, but beat predicting no change between like cases. HSE06's isotropic hyperfine couplings were a median of 22% from 9 measured ones. That missed our marks, but beat predicting no change between like cases."], "members": [{"member": "F in place of the O", "note": "At mid-gap HSE06 has the charge −1 when bare, and 0 with the passivant. Bare: In HSE06's charge −1 the whole sheet has slid along the film, as only so small a cell allows. That is in its energy. With the passivant: In r²SCAN charge 0 lies 0.11 eV lower, by its relaxation alone, once the defect has moved to a site nearby, which isn't counted here.", "HSE06": -1.55, "HISS": -1.68, "r²SCAN": -1.44}, {"member": "H", "note": "At mid-gap HSE06 has the charge −1 when bare, and 0 with the passivant. Bare: In HSE06's charge −1 the whole sheet has slid along the film, as only so small a cell allows. That is in its energy.", "HSE06": -0.78, "HISS": -0.73, "r²SCAN": -0.55}], "agreement": {"margin": 0.05, "all methods": {"on_each_member's_sign": {"agree": 2, "disagree": 0}, "on_each_pair's_order": {"agree": 1, "disagree": 0}}, "HISS against HSE06": {"on_each_member's_sign": {"agree": 2, "disagree": 0}, "on_each_pair's_order": {"agree": 1, "disagree": 0}, "mean_difference": -0.04, "mean_absolute_difference_as_percent_of_the_mean_size": 7.7, "mean_absolute_difference_in_changes_between_members_as_percent_of_their_mean_size": 23.4}, "r²SCAN against HSE06": {"on_each_member's_sign": {"agree": 2, "disagree": 0}, "on_each_pair's_order": {"agree": 1, "disagree": 0}, "mean_difference": 0.17, "mean_absolute_difference_as_percent_of_the_mean_size": 14.6, "mean_absolute_difference_in_changes_between_members_as_percent_of_their_mean_size": 15.6}}}]}